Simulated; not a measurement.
{"formula": "CaYPtAu", "space_group": "Amm2", "property": "Mössbauer parameters", "of": {"nucleus": "197Au"}, "method": {"name": "r²SCAN", "program": "dft", "known_error": "Those of linear gold(I) were 11 to 38% too small, and those of square-planar gold(III) up to 1.9 mm/s off, most of all where the measured one is near zero."}, "notes": ["Spin–orbit coupling is left out, which can move the gradients at and beside Pt and Au. In our tests it moved some heavy elements' by next to nothing, and Bi's in Bi₂Se₃ by over half.", "The line was fitted to shifts from −1.47 to +2.45 mm/s, so one outside that range may be further off."], "values": {"sites": {"Au": {"isomer_shift_mm_per_s": null, "quadrupole_splitting_mm_per_s": 1.68, "Vzz_1e21_V_per_m2": 15.2, "asymmetry": 0.49, "Vzz_axis": "along b"}}}, "structure": {"cell": {"a": 4.403, "b": 3.864, "c": 10.956}, "sites": [["Ca", "2a", 0, 0, 0], ["Y", "2b", 0.5, 0, 0.2798], ["Pt", "2a", 0, 0, 0.7299], ["Au", "2b", 0.5, 0, 0.5603]], "relaxed_in": "r²SCAN", "starting_structure": "a calculated one from the Alexandria database"}, "ground_state": {"method": "r²SCAN", "program": "dft", "energy_above_hull_meV_per_atom": 71, "magnetic_order": "none"}, "notes_on_the_results": {"notes": ["The parameters are for atoms at rest. Velocities are for the γ ray of 77.3 keV. The splitting has the sign of eQVzz, for the ground level's tabulated quadrupole moment Q of +547 mb (Stone, IAEA, INDC(NDS)-0833, 2021).", "At Au the isomer shift comes out as +6.94 mm/s.", "By Löwdin's projections in the DFT code, Au's d orbitals hold 9.65 electrons, and dxy + dx²−y² − (dxz + dyz)/2 − dz² is −0.02, with z along the axis of Vzz. These counts move charge from anions to cations, so they compare only between sites with like neighbours, and to about 0.03 electron. A positive imbalance makes Vzz more positive, but uneven p orbitals, which aren't counted, often outweigh it.", "The isomer shift is against a source in Pt, from the density at the nucleus by a straight line that is fitted to the measured shifts of 12 sites. It misses those by nearly a fifth of their range, so the shift isn't given as a value."]}, "run_times": {"this_property": ["r²SCAN single point with electric field gradients (4 atoms, 10,584 k-points): 2.9 min on 4 vCPUs (Intel Xeon).", "r²SCAN single point with electric field gradients on a coarser k-mesh as a check (4 atoms, 4,224 k-points): 1.8 min on 4 vCPUs (Intel Xeon).", "r²SCAN single point (4 atoms, 2,160 k-points): 55 s on 4 vCPUs (AMD EPYC).", "Together these used 22 vCPU-minutes."]}}